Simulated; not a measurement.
{"formula": "CaAl2Ge2O8", "space_group": "P-3", "property": "lattice thermal conductivity", "of": {"temperature_K": 600}, "method": {"name": "the phonons' Boltzmann equation with three-phonon, four-phonon and isotope scattering, and wave-like tunnelling between branches, on forces from r²SCAN", "program": "The DFT code, phono3py 4.13 and FourPhonon 1.3, with our own scripts for the force constants", "known_error": "In our test of r²SCAN near 300 K on 7 crystals with such strongly damped phonons, it was typically a factor of 1.4 from the measured value, and mostly too low."}, "notes": ["The crystal is taken as perfectly ordered, and any mixing of its elements on one kind of site, as in a solid solution, would usually lower the conductivity, and greatly if their masses differ widely.", "The conductivity is a mean over directions, for the perfect lattice as it is at 0 K, whether or not that survives to this temperature.", "The force constants were fitted to the forces in 108 randomly displaced supercells, with Born charges found by perturbation theory with r²SCAN.", "The strongest bonds set the cubic forces' share, which says little of a loosely held atom.", "The carriers' medians are weighted by the heat that each mode carries, and that of the free path needn't be the product of the other two. These medians follow whichever modes still carry the heat, so more scattering can raise them.", "Branches are counted from the lowest at each wavevector.", "The phonons' mesh has 567 wavevectors, and a listed mode's share of the heat is that of all its equivalent wavevectors together. The modes nearest Γ also stand for the longer waves that the mesh misses, so their shares, and those of the lowest frequencies, depend on the mesh. The four-phonon rates are sampled at random, so the lifetime and share of a mode that is scattered mostly that way can be far off.", "Tunnelling between branches is in the conductivity, and is left out of the shares of the heat and of the medians.", "An element's sites are numbered in the order in which the structure lists them.", "Wavevectors q are in the reciprocal axes of the conventional cell.", "The remaining notes are on the crystal's structure and ground state.", "The gap in r²SCAN is typically 20 to 30% too narrow, by our tests."], "caution": "Some of these results are doubtful; see the notes after them.", "structure": {"cell": {"a": 5.232, "c": 7.496}, "sites": [["Ca", "1a", 0, 0, 0], ["Al", "2d", "1/3", "2/3", 0.2737], ["Ge", "2d", "1/3", "2/3", 0.727], ["O", "2d", "1/3", "2/3", 0.5005], ["O", "6g", 0.0009, 0.3747, 0.8121]], "relaxed_in": "r²SCAN", "starting_structure": "a calculated one, made by putting other elements into a structure from the Materials Project or the Crystallography Open Database and relaxing it with the learned potential PET-OMat"}, "values": {"conductivity_W_per_m_K": 3.1, "conductivity_by_axis_W_per_m_K": {"a": 3.4, "b": 3.4, "c": 2.5}, "isotopically_pure_conductivity_W_per_m_K": 3.1, "conductivity_in_100_nm_grains_W_per_m_K": 2.5, "conductivity_by_axis_within_one_100_nm_grain_W_per_m_K": {"a": 2.7, "b": 2.7, "c": 2.1}, "frequency_below_which_heat_is_carried_in_100_nm_grains_cm-1": {"50%": 75, "90%": 300}, "percent_of_heat_by_the_lowest_three_branches_in_100_nm_grains": 67, "lattice_thermal_diffusivity_mm2_per_s": 1.2, "isochoric_heat_capacity_MJ_per_m3_K": 2.7, "heat_carriers": {"median_free_path_nm": 21, "median_speed_km_per_s": 3.2, "median_lifetime_ps": 5.2, "percent_of_heat_capacity_that_carries_half_the_heat": 0.62}, "frequency_below_which_heat_is_carried_cm-1": {"50%": 65, "90%": 251}, "percent_of_heat_by_frequency_cm-1": {"0 to 50": 30, "50 to 100": 41, "100 to 150": 12, "150 to 200": 3, "200 to 250": 2, "250 to 300": 2, "300 to 350": 1, "350 to 400": 1, "over 400": 5}, "percent_of_heat_by_branch": {"1": 16, "2": 37, "3": 22, "4": 5, "5": 4, "6": 2, "7 to 39": 15}, "modes_that_carry_the_most_heat": [{"branch": 2, "at": "q = (1/9, 0, 0)", "equivalent_wavevectors": 6, "frequency_cm-1": 31, "speed_km_per_s": 3.7, "lifetime_ps": 45, "percent_of_heat": 11.2}, {"branch": 3, "at": "q = (1/9, 0, 0)", "equivalent_wavevectors": 6, "frequency_cm-1": 57, "speed_km_per_s": 6.6, "lifetime_ps": 8.2, "percent_of_heat": 6.4}, {"branch": 2, "at": "q = (0, 1/9, 1/7)", "equivalent_wavevectors": 6, "frequency_cm-1": 40, "speed_km_per_s": 3.8, "lifetime_ps": 16, "percent_of_heat": 3.3}, {"branch": 2, "at": "q = (1/9, 0, 1/7)", "equivalent_wavevectors": 6, "frequency_cm-1": 40, "speed_km_per_s": 3.8, "lifetime_ps": 14, "percent_of_heat": 3.0}, {"branch": 3, "at": "q = (1/9, 0, 1/7)", "equivalent_wavevectors": 6, "frequency_cm-1": 67, "speed_km_per_s": 6.0, "lifetime_ps": 5.2, "percent_of_heat": 2.8}, {"branch": 3, "at": "q = (0, 1/9, 1/7)", "equivalent_wavevectors": 6, "frequency_cm-1": 66, "speed_km_per_s": 5.9, "lifetime_ps": 5.3, "percent_of_heat": 2.7}, {"branch": 1, "at": "q = (0, 1/9, 1/7)", "equivalent_wavevectors": 6, "frequency_cm-1": 36, "speed_km_per_s": 3.6, "lifetime_ps": 14, "percent_of_heat": 2.6}, {"branch": 1, "at": "q = (1/9, 0, 0)", "equivalent_wavevectors": 6, "frequency_cm-1": 25, "speed_km_per_s": 3.0, "lifetime_ps": 13, "percent_of_heat": 2.1}], "heat_capacity_weighted_anharmonic_linewidth_percent_of_frequency": 4.3, "that_linewidth_without_four_phonon_scattering_percent": 2.7, "cubic_forces_at_classical_thermal_displacements_percent_of_harmonic": 21, "four_phonon_percent_of_heat_carrying_phonons_scattering": 24, "tunnelling_percent_of_conductivity": 16}, "ground_state": {"method": "r²SCAN", "program": "dft", "energy_above_hull_meV_per_atom": 42, "magnetic_order": "none"}, "notes_on_the_results": {"notes": ["The conductivity would be 37% higher without four-phonon scattering, and unchanged in the relaxation-time approximation.", "Our own correction for the longest sound waves, which phono3py's mesh samples poorly, gives 14% of the conductivity.", "The grains' walls are taken to scatter every phonon. The conductivity in grains includes 0.50 W/(m K) of tunnelling, which was calculated again with the walls' scattering added to the modes' widths. The values by axis within one grain include tunnelling.", "Tunnelling isn't calculated again for the mean values without four-phonon scattering and with one isotope of each element, but is held at 0.50 W/(m K).", "By the fitted force constants, the lowest optical mode at Γ is 97 cm⁻¹, moving the atoms mostly perpendicular to c, with 48% of its kinetic energy on Ge, 37% on O (36% on O2) and 15% on Al; and the lowest mode of the waves that double the cell, at A, is 55 cm⁻¹, moving the atoms mostly perpendicular to c, with 40% of its kinetic energy on Ge, 35% on O (34% on O2), 14% on Al and 12% on Ca. A mode can be low because its atoms are heavy, so these shares needn't show which atom is held most loosely.", "At 600 K its phonons are strongly damped. Heat then also shifts their frequencies, which is left out, and can change the value by a third or more.", "A separate calculation of its harmonic spectrum, by frozen waves, found no imaginary mode at its own wavevectors."]}, "run_times": {"this_property": ["Drawing of randomly displaced supercells: 2 s on 4 vCPUs (AMD EPYC).", "r²SCAN single point, 66 runs: from 11 s (39 atoms, 6 k-points) to 21 s (65 atoms, 4 k-points) on 4 vCPUs (AMD EPYC), summing to 18 min.", "r²SCAN single point, 46 runs: from 6 s to 12 s (both of those: 65 atoms, 6 k-points) on 16 vCPUs (AMD EPYC), summing to 6.5 min.", "r²SCAN DFPT permittivity and Born charges with their ground state (13 atoms, 48 k-points, further k-points of its own for the field's response): 10 s on 16 vCPUs (AMD EPYC).", "phono3py and FourPhonon, phonon Boltzmann transport with three-phonon scattering and randomly sampled four-phonon processes, after a fit of force constants to given forces (13 atoms, 567 three-phonon q-points): 3.2 min on 16 vCPUs (AMD EPYC).", "Together these used 3.8 vCPU-hours."]}}